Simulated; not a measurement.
{"formula": "Ta3Nb2W3", "space_group": "Immm", "property": "plasma frequency and Fermi velocity", "method": {"name": "r²SCAN", "program": "The DFT code and BoltzTraP2 26.3.1", "known_error": "In our tests on 28 metals, its plasma frequencies missed the measured ones by 13% in the median and were mostly too high, most of all in the magnets Fe and FeSn, at 1.7 and 2.6 times the measured."}, "notes": ["BoltzTraP2 interpolated the bands from 613 irreducible k-points. The sums over the Fermi surface are at 300 K, without spin–orbit coupling. The plasma frequency is Drude's, unscreened. All electrons are taken to have one mean free path λ, which isn't calculated. Correlations that make electrons heavier are left out."], "structure": {"cell": {"a": 4.538, "b": 4.639, "c": 12.979}, "sites": [["Ta", "2a", 0, 0, 0], ["Ta", "4j", 0.5, 0, 0.3778], ["Nb", "4i", 0, 0, 0.2487], ["W", "2c", 0.5, 0.5, 0], ["W", "4j", 0.5, 0, 0.1244]], "relaxed_in": "r²SCAN", "starting_structure": "a calculated one from the Alexandria database"}, "values": {"plasma_frequency_eV": 6.9, "rms_fermi_velocity_1e5_m_per_s": 6.08, "resistivity_times_mean_free_path_1e-16_ohm_m2": 6.8, "lowest_plasma_frequency_eV": 5.7, "highest_plasma_frequency_eV": 7.71, "resistivity_times_mean_free_path_along_best_axis_1e-16_ohm_m2": 5.54, "resistivity_times_mean_free_path_along_worst_axis_1e-16_ohm_m2": 10.3}, "ground_state": {"method": "r²SCAN", "program": "dft", "energy_above_hull_meV_per_atom": 40, "magnetic_order": "none"}, "notes_on_the_results": {"notes": ["The plasma frequency is 7.71 eV along b, 7.14 along a and 5.70 along c, with a root mean square of 6.90. On their own k-mesh, these sums have 0.84 states per eV and atom at the Fermi level.", "The resistivity times λ is 5.54 × 10⁻¹⁶ Ω m² along b, 6.11 along a and 10.3 along c, with a harmonic mean of 6.80."]}, "run_times": {"this_property": ["r²SCAN single point with band energies (8 atoms, 432 k-points, bands at 98 k-points): 25 s on 4 vCPUs (AMD EPYC).", "r²SCAN single point with band energies, 4 runs (8 atoms, 432 k-points): from 11 s (bands at 258 k-points) to 28 s (bands at 613 k-points) on 16 vCPUs, summing to 68 s.", "BoltzTraP2, band interpolation and Boltzmann transport, 3 runs (8 atoms, 9 bands): from 15 s (613 irreducible k-points) to 19 s (98 irreducible k-points) on 4 vCPUs (AMD EPYC), summing to 52 s.", "Together these used 23 vCPU-minutes."]}}